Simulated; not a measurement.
{"formula": "Zr2Si", "space_group": "I4/mcm", "property": "core-level shift in X-ray photoemission", "of": {"line": "Si 2p", "reference": "silicon, in space group 227"}, "method": {"name": "r²SCAN without spin–orbit coupling, with a core electron lifted to the Fermi level on one atom in a supercell of 24 atoms, and the valence electrons relaxed (ΔSCF). Our own script subtracts the reference crystal's result", "program": "VASP 6.6.1, with our DFT code and pydefect 0.10.1 for a charged supercell's images", "known_error": "In our tests on 43 lines of metals it missed the measured shifts by 0.3 eV on average, and Pd's and Pt's in intermetallics were about 0.6 too high."}, "notes": ["The reference is counted from its valence band's top, so the shift is higher than it would be from its Fermi level, by up to its gap. The reference's hole is corrected for its periodic images, and that is subtracted with it.", "A positive shift is a higher binding energy than the reference's. The initial-state part is from the level's depth in the ground state, and the screening part is positive where the hole is screened less well than in the reference. Satellites, vibrations and surfaces are left out.", "The level's depth is from the crystal's own cell, and the screening part from two runs of the supercell with the same settings, with the hole and without. There the hole's atom is a species of its own, and the others may have softer PAW files.", "The reference was calculated at its measured structure."], "values": {"binding_energy_from_the_fermi_level_eV": 98.06, "binding_energy_shift_eV": -0.73, "initial_state_part_eV": -0.47, "screening_part_eV": -0.27, "counted_from": "the Fermi level", "reference_counted_from": "the valence band's top"}, "structure": {"cell": {"a": 6.628, "c": 5.298}, "sites": [["Zr", "8h", 0.1575, 0.6575, 0], ["Si", "4a", 0, 0, 0.25]], "relaxed_in": "r²SCAN", "starting_structure": "a measured one from the Crystallography Open Database"}, "ground_state": {"method": "r²SCAN", "program": "our DFT code", "energy_above_hull_meV_per_atom": 0, "magnetic_order": "none"}, "run_times": {"this_property": ["Our DFT code, r²SCAN DFPT permittivity and Born charges with their ground state (2 atoms, 9×9×9 k-mesh, 9×9×9 k-mesh for the density and further k-points of its own for the field's response): 3 s on 4 vCPUs (AMD EPYC).", "pydefect, image-charge correction: 2 s on 4 vCPUs (AMD EPYC).", "Its runs, timed or not, include those on its reference."]}}